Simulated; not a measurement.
{"formula": "DyFe4Si2", "space_group": "Pnnm", "property": "electric field gradients and quadrupole couplings", "method": {"name": "r²SCAN", "program": "our DFT code", "known_error": "In our tests on 74 crystals, none a known magnet or with a U, 83 quadrupole couplings lay typically 10% from the measured ones, but small ones can be far off, and in four salts with nearly degenerate d orbitals Fe's Mössbauer splittings were mostly 1.6 to 3 times too large."}, "notes": ["The gradients are for atoms at rest. Vzz is the tensor's principal value of largest size. A site's number counts its element's sites in the structure's order.", "The gradients are those of the magnetic state, whose order, uneven filling of the orbitals or slight distortion can give a site a gradient or an asymmetry that the structure's symmetry forbids. Where it makes a site's atoms differ, the largest is given.", "In our tests on five metals of lanthanides with 4f in the core, each relaxed in both codes, our DFT code's and VASP's gradients at atoms other than the lanthanide and Pt differed by up to a quarter, and small ones and their asymmetries by more.", "The remaining notes are on the crystal's structure and ground state.", "Dy is calculated as trivalent, with its 4f electrons held in the core, so their moment and levels are left out. Its PAW file is pslibrary's, regenerated with an added f projector that was set by agreement with VASP.", "r²SCAN puts the magnetic metals Cr, Fe and Co too low in energy beside many of their compounds, so one that has been made can seem unstable, most of all where that element is among its competing phases.", "r²SCAN can give a metal moments that are too large, or that the real one lacks, and can choose the wrong order."], "caution": "Some of these results are doubtful; see the notes after them.", "values": {"sites": {"Dy": {"Vzz_1e21_V_per_m2": null}, "Fe1": {"Vzz_1e21_V_per_m2": 1.49, "asymmetry": 0.5, "Vzz_axis": "at 60° to its shortest bond (to Fe)"}, "Fe2": {"Vzz_1e21_V_per_m2": 3.71, "asymmetry": 0.37, "Vzz_axis": "at 74° to its shortest bond (to Si)"}, "Si": {"Vzz_1e21_V_per_m2": 0.9, "asymmetry": 0.64}}}, "structure": {"cell": {"a": 6.508, "b": 7.614, "c": 4.002}, "sites": [["Dy", "2a", 0, 0, 0], ["Fe", "4g", 0.1474, 0.377, 0], ["Fe", "4g", 0.4428, 0.1517, 0], ["Si", "4g", 0.2457, 0.6843, 0]], "relaxed_in": "r²SCAN", "starting_structure": "a calculated one from the Materials Project"}, "ground_state": {"method": "r²SCAN", "program": "our DFT code", "energy_above_hull_meV_per_atom": 21, "magnetic_order_without_4f_moments": "ferromagnetic", "kind_of_order_is_decided_in_this_method": false}, "notes_on_the_results": {"notes": ["In 10²¹ V/m², Vzz comes out as −7.64 (asymmetry 0.39) at Dy. That isn't given as a value, since the 4f electrons are frozen as a round shell, which leaves out their own gradient.", "By Löwdin's projections, Fe1's d orbitals hold 6.75 electrons, and dxy + dx²−y² − (dxz + dyz)/2 − dz² is +0.03, with z along the axis of Vzz; Fe2's d orbitals hold 6.83 electrons, and dxy + dx²−y² − (dxz + dyz)/2 − dz² is +0.06, with z along the axis of Vzz. These counts move charge from anions to cations, so they compare only between sites with like neighbours, and to about 0.03 electron. A positive imbalance makes Vzz more positive, but uneven p orbitals, which aren't counted, often outweigh it.", "At Si, a coarser mesh of k-points may change the gradient by up to a quarter, or by 0.04 × 10²¹ V/m² where it is small.", "The remaining notes are on the crystal's structure and ground state.", "The crystal's relaxation began in space group P4_2/mnm with 14 atoms in the primitive cell, and didn't keep that symmetry."]}, "run_times": {"this_property": ["Our DFT code, r²SCAN single point with electric field gradients, 2 runs (14 atoms, spin-polarised): 47 s (450 k-points) and 74 s (924 k-points) on 16 vCPUs (AMD EPYC).", "Our DFT code, r²SCAN single point (14 atoms, 448 k-points, spin-polarised): 58 s on 16 vCPUs (AMD EPYC).", "Together these used 48 vCPU-minutes."]}}